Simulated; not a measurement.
{"formula": "Pr2O3", "space_group": "P-3m1", "property": "lattice thermal conductivity", "of": {"temperature_K": 300}, "method": {"name": "the phonons' Boltzmann equation with three-phonon, four-phonon and isotope scattering, and wave-like tunnelling between branches, on forces from r²SCAN", "program": "Our DFT code, phono3py 4.13 and FourPhonon 1.3, with our own scripts for the force constants", "known_error": "In our test of r²SCAN near 300 K on 44 crystals that are bonded in three dimensions, it lay typically 13% above single crystals' measured values and 50% above polycrystals', and one in ten was off by a factor of 2."}, "notes": ["The conductivity is a mean over directions, for the perfect lattice as it is at 0 K, whether or not that survives to this temperature.", "The force constants were fitted to the forces in 114 randomly displaced supercells, with Born charges found by perturbation theory in our DFT code with r²SCAN.", "The strongest bonds set the cubic forces' share, which says little of a loosely held atom.", "The carriers' medians are weighted by the heat that each mode carries, and that of the free path needn't be the product of the other two. These medians follow whichever modes still carry the heat, so more scattering can raise them.", "Branches are counted from the lowest at each wavevector.", "The phonons' mesh has 2,475 wavevectors, and a listed mode's share of the heat is that of all its equivalent wavevectors together. The modes nearest Γ also stand for the longer waves that the mesh misses, so their shares, and those of the lowest frequencies, depend on the mesh.", "Tunnelling between branches is in the conductivity, and is left out of the shares of the heat and of the medians.", "The 4f levels of Pr, which scatter phonons and hold heat in a real crystal, are left out.", "Wavevectors q are in the reciprocal axes of the conventional cell.", "Our tests of these vibrations against measurement had no crystal with a partly filled 4f shell in the core.", "The remaining notes are on the crystal's structure and ground state.", "Pr is calculated as trivalent, with its 4f electrons held in the core, so their moment and levels are left out. Its PAW file is pslibrary's, regenerated with an added f projector that was set by agreement with VASP.", "Pr's filled 4f level can really lie above the anions' bands, and narrow the gap greatly.", "The gap in r²SCAN is usually too narrow, unless a real 4f level lies inside it."], "values": {"conductivity_W_per_m_K": 5.2, "conductivity_by_axis_W_per_m_K": {"a": 5.2, "b": 5.2, "c": 5.0}, "isotopically_pure_conductivity_W_per_m_K": 5.2, "conductivity_in_100_nm_grains_W_per_m_K": 3.8, "conductivity_by_axis_within_one_100_nm_grain_W_per_m_K": {"a": 4.0, "b": 4.0, "c": 3.5}, "frequency_below_which_heat_is_carried_in_100_nm_grains_cm-1": {"50%": 90, "90%": 341}, "percent_of_heat_by_the_lowest_three_branches_in_100_nm_grains": 60, "lattice_thermal_diffusivity_mm2_per_s": 2.4, "isochoric_heat_capacity_MJ_per_m3_K": 2.18, "heat_carriers": {"median_free_path_nm": 15, "median_speed_km_per_s": 3.1, "median_lifetime_ps": 5.1, "percent_of_heat_capacity_that_carries_half_the_heat": 1.7}, "frequency_below_which_heat_is_carried_cm-1": {"50%": 67, "90%": 274}, "percent_of_heat_by_frequency_cm-1": {"0 to 50": 36, "50 to 100": 30, "100 to 150": 13, "150 to 200": 5, "200 to 250": 4, "250 to 300": 3, "300 to 350": 2, "350 to 400": 4, "over 400": 3}, "percent_of_heat_by_branch": {"1": 19, "2": 30, "3": 20, "4": 5, "5": 7, "6": 4, "7 to 15": 14}, "modes_that_carry_the_most_heat": [{"branch": 2, "at": "q = (0, 1/15, 1/11)", "equivalent_wavevectors": 6, "frequency_cm-1": 30, "speed_km_per_s": 3.5, "lifetime_ps": 98, "percent_of_heat": 4.9}, {"branch": 1, "at": "q = (0, 1/15, 1/11)", "equivalent_wavevectors": 6, "frequency_cm-1": 24, "speed_km_per_s": 3.5, "lifetime_ps": 95, "percent_of_heat": 4.9}, {"branch": 3, "at": "q = (1/15, 0, 0)", "equivalent_wavevectors": 6, "frequency_cm-1": 38, "speed_km_per_s": 5.9, "lifetime_ps": 24, "percent_of_heat": 4.2}, {"branch": 3, "at": "q = (1/15, 0, 1/11)", "equivalent_wavevectors": 6, "frequency_cm-1": 51, "speed_km_per_s": 6.0, "lifetime_ps": 16, "percent_of_heat": 2.3}, {"branch": 1, "at": "q = (1/15, 0, 0)", "equivalent_wavevectors": 6, "frequency_cm-1": 17, "speed_km_per_s": 3.3, "lifetime_ps": 40, "percent_of_heat": 2.2}, {"branch": 2, "at": "q = (1/15, 1/15, 1/11)", "equivalent_wavevectors": 12, "frequency_cm-1": 38, "speed_km_per_s": 3.8, "lifetime_ps": 21, "percent_of_heat": 2.0}, {"branch": 3, "at": "q = (0, 0, 1/11)", "equivalent_wavevectors": 2, "frequency_cm-1": 23, "speed_km_per_s": 4.6, "lifetime_ps": 70, "percent_of_heat": 1.9}, {"branch": 2, "at": "q = (1/15, 0, 0)", "equivalent_wavevectors": 6, "frequency_cm-1": 20, "speed_km_per_s": 3.4, "lifetime_ps": 28, "percent_of_heat": 1.6}], "heat_capacity_weighted_anharmonic_linewidth_percent_of_frequency": 3.1, "cubic_forces_at_classical_thermal_displacements_percent_of_harmonic": 16, "four_phonon_percent_of_heat_carrying_phonons_scattering": 14, "tunnelling_percent_of_conductivity": 5}, "structure": {"cell": {"a": 3.895, "c": 6.086}, "sites": [["Pr", "2d", "1/3", "2/3", 0.2476], ["O", "1a", 0, 0, 0], ["O", "2d", "1/3", "2/3", 0.6453]], "relaxed_in": "r²SCAN", "starting_structure": "a calculated one from the Materials Project"}, "ground_state": {"method": "r²SCAN", "program": "our DFT code", "energy_above_hull_meV_per_atom": 0, "magnetic_order_without_4f_moments": "none"}, "notes_on_the_results": {"notes": ["The conductivity would be 16% higher without four-phonon scattering, and 1% lower in the relaxation-time approximation.", "Our own correction for the longest sound waves, which phono3py's mesh samples poorly, gives 10% of the conductivity.", "The grains' walls are taken to scatter every phonon. The conductivity in grains includes 0.27 W/(m K) of tunnelling, which was calculated again with the walls' scattering added to the modes' widths. The values by axis within one grain include tunnelling.", "Tunnelling isn't calculated again for the mean values without four-phonon scattering and with one isotope of each element, but is held at 0.28 W/(m K).", "By the fitted force constants, the lowest optical mode at Γ is 106 cm⁻¹, moving the atoms mostly perpendicular to c, with 97% of its kinetic energy on Pr; and the lowest mode of the waves that double the cell, at A, is 63 cm⁻¹, moving the atoms mostly perpendicular to c, with 93% of its kinetic energy on Pr. A mode can be low because its atoms are heavy, so these shares needn't show which atom is held most loosely.", "A separate calculation of its harmonic spectrum, by frozen waves, found no imaginary mode at its own wavevectors."]}, "run_times": {"this_property": ["Drawing of randomly displaced supercells: 1 s on 4 vCPUs (AMD EPYC).", "Our DFT code, r²SCAN single point, 118 runs: from 5 s (20 atoms, 2×2×2 k-mesh) to 26 s (30 atoms, 18 k-points) on 4 vCPUs (AMD EPYC), summing to 22 min.", "Our DFT code, r²SCAN DFPT permittivity and Born charges with their ground state (5 atoms, 144 k-points, 144-point k-mesh for the field's response in a reduced basis, 864-point k-mesh for the sum of the electric susceptibility): 60 s on 4 vCPUs (AMD EPYC).", "phono3py and FourPhonon, phonon Boltzmann transport with three-phonon scattering and randomly sampled four-phonon processes, after a fit of force constants to given forces (5 atoms, 2,475 three-phonon q-points): 3.2 min on 16 vCPUs (AMD EPYC).", "Together these used 2.4 vCPU-hours."]}}